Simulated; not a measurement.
{"formula": "CsCdPdBr6", "space_group": "C2", "property": "magnetic ground state among collinear orders", "method": {"name": "r²SCAN+rVV10", "program": "dft", "known_error": "On insulators without a U in our tests, it told rightly whether a magnet has a net moment or is an antiferromagnet in 124 of 135, missed measured ordered moments by 0.4 μB on average, and gave an order to 9 of 22 that really have none. Its competing phases and elements may have used any of our builds. Put on one zero, their energies agreed within 0.13 meV per atom in nine of ten, but about one magnetic run in fifty ended in another state."}, "notes": ["The moments are spins alone, and a site's is that within a sphere whose radius is about 0.4 of its atom's shortest bond.", "A label such as Br3 counts that element's sites, in the structure's order.", "Without a U, the gap in r²SCAN+rVV10 of a compound with moments on an open d shell can be several times too narrow."], "caution": "Some of these results are doubtful; see the notes after them.", "values": {"magnetic_order": "ferromagnetic", "kind_of_order_is_decided_in_this_method": false, "net_moment_μB_per_formula_unit": 1.0, "magnetisation_T": 0.036, "site_moments_μB": {"Pd": 0.51, "Br3": 0.15}, "list_of_orders": [{"order": "spins opposed in half of the Pd–Pd pairs at 6.72 Å and all at 8.14 Å", "energy_meV_per_magnetic_atom": -0.3}, {"order": "spins opposed in half of the Pd–Pd pairs at 6.72 Å and none at 8.14 Å", "energy_meV_per_magnetic_atom": -0.3}, {"order": "spins opposed in none of the Pd–Pd pairs at 6.72 Å and all at 8.14 Å", "energy_meV_per_magnetic_atom": -0.1}, {"order": "parallel spins", "energy_meV_per_magnetic_atom": 0}, {"order": "spins opposed in all of the Pd–Pd pairs at 6.72 Å and none at 8.14 Å", "energy_meV_per_magnetic_atom": 0.1}]}, "structure": {"cell": {"a": 7.046, "b": 11.441, "c": 8.139, "beta": 93.3}, "sites": [["Cs", "2a", 0, 0, 0], ["Cd", "2b", 0, 0.6702, 0.5], ["Pd", "2b", 0, 0.3215, 0.5], ["Br", "4c", 0.1466, 0.4768, 0.6769], ["Br", "4c", 0.171, 0.1722, 0.6757], ["Br", "4c", 0.2062, 0.8104, 0.7069]], "relaxed_in": "r²SCAN+rVV10", "starting_structure": "a calculated one from the Alexandria database"}, "ground_state": {"method": "r²SCAN+rVV10", "program": "dft", "energy_above_hull_meV_per_atom": 95}, "notes_on_the_results": {"notes": ["By their coarse meshes of k-points, the list's energies can be several meV off.", "The lowest orders that were compared lie within 1 meV per magnetic atom of each other, so in this method the crystal would order only below about 10 K, if at all, unless other pairs of spins couple more strongly.", "The magnetic order is undecided, since the lowest states are too close to rank with confidence. One of them has opposed spins and no net moment, and the values are for another.", "No state is clearly lower than this one, of those found from seven collinear starts. The list's distances and energies, per Pd, are from rougher runs with fewer k-points, on the structure relaxed from parallel spins. With the full k-points, and relaxed only where that promised a gain, the best other state lies 0.3 meV per Pd lower. That is so slight that parallel spins are shown by convention. The gap depends on the order: in r²SCAN+rVV10 and on the same k-points, another state, with opposed spins and no net moment, has a gap that is 0.06 eV wider. The list leaves out further states, from +0.2 up."]}}